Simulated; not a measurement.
{"material": "amorphous Ti₀.₉Er₀.₁O₁.₉₅ on Si", "family": "amorphous insulators on silicon, germanium and other cubic channels", "design": {"channel": "Si", "host": "Ti", "guest": "Er", "share": 0.1, "nitrogen": 0}, "what": "one periodic stack of amorphous Ti₀.₉Er₀.₁O₁.₉₅ and Si(001), with two interfaces", "formula": "Er4Ti35O92Si88", "method": "A stack is periodic, with two abrupt interfaces on Si(001), and has no native oxide, interlayer, hydrogen or fixed charge. The insulator has just enough extra anions to take the electrons of the faces' cut bonds. The insulator was melted and quenched between the faces by the learned potential PET-MAD, with every mass set to 25 u, under restraints that keep the channel whole, its back bonds free of anions, the anions apart and the film unpolarised. Then r²SCAN relaxed it for up to about eight steps at one k-point, with the channel's inner planes held, and lined up the two sides by the potentials at their atoms. The insulator's edges are medians over 6 cells of the glass alone, which PET-MAD quenched and r²SCAN relaxed. They are from PBE0 with 1/ε∞ of exact exchange, in one snapshot of PET-MAD's zero-point and 300 K vibrations. The channel's edges are HSE06's at r²SCAN's lattice, with the valence edge raised as spin–orbit coupling raises r²SCAN's. The code is our DFT code, but for the channel's lattice and spin–orbit shift and the glass's ε∞, which are VASP's.", "check_against_measurements": {"summary": "This method failed its check, against internal photoemission from one group on 12 channels and photoemission from seven groups on silicon. Between channels, a change in the insulator's conduction edge over the channel's valence edge was 0.68 eV off (root mean square), where 0.5 was allowed and predicting no change gives 0.70. A change of insulator was 0.69 eV off for electrons, against 0.64, and 0.87 for holes, against 0.92. Without silica, both were about twice as far off as predicting no change. Against internal photoemission, the conduction edges of insulators other than silica lay 0.5 eV too low on silicon, on average, and 0.5 eV too high on germanium. Barriers for holes were 0.7 eV too high on average, and Al₂O₃'s and HfO₂'s on silicon 0.9 to 2.3 eV too high. Nine of the alloy channels weren't compared, SiGe among them. The channel's gap, which the barrier for electrons subtracts, is unchecked, as are the density, the permittivity and the bonds.", "properties": {}}, "known_limit": "Where our DFT code holds a lanthanide's 4f shell in the core, it uses pslibrary's PAW files with an added f projector. That projector was set by agreement with VASP, so a repeat in VASP isn't wholly independent.", "caveats": ["The potential feels no long-range field, and it sets where the ions near the interface end up, and so the interface's dipole. Melting eight pairs again in r²SCAN moved their mean barriers by up to 0.7 eV, and the standard errors leave that out.", "A stack has a gap if r²SCAN gives it over 0.3 eV at its one k-point. The others are averaged in, and the mean is unsound if they are the majority.", "The learned potential treated Er as Y. DFT has Er with its 4f shell in the core, so the edges leave out any 4f levels.", "By our own rule, a cell is partly crystallised if its cations' strongest Bragg peak is over half a perfect crystal's. Glassy ones have 0.15 to 0.4 of it, and some lie between.", "The hybrid's gaps of these glasses can miss those of real films by about 2 eV either way. Silica's is 9.9 eV against a measured 8.9 (Afanas'ev and Stesmans, 2000)."], "against_photoemission": "This very pair wasn't compared. In the check's TiO₂ on Si, the barrier for holes is 1.13 eV above one group's measured value. This design may miss by another amount.", "this_stack": {"electron_barrier_ev": 0.418, "hole_barrier_ev": 3.334, "r2scan_gap_at_one_k_point_ev": 0.511}, "mean_of_all_stacks": {"electron_barrier_ev": 0.252, "hole_barrier_ev": 3.5, "percent_with_a_gap": 50.0}, "partly_crystallised": false, "strongest_bragg_peak_of_the_cations": 0.274, "mean_atom_of_the_channel_faces": {"bonds_to_insulator_anions": 2.0, "bonds_to_insulator_cations": 0.062, "bonds_along_the_face": 0.0, "share_with_under_four_bonds": 0.0}, "largest_force_left_ev_angstrom": 0.123, "quench_ps": 13.8, "structure_from_learned_potential": {"lattice_angstrom": [[10.88, 0.0, 0.0], [0.0, 10.88, 0.0], [0.0, 0.0, 31.08]], "sites_fractional": [["Si", 0.0092, 0.0537, 0.4384], ["Si", 0.2396, 0.239, 0.4375], ["Si", 0.0193, 0.4997, 0.4395], ["Si", 0.2007, 0.731, 0.4485], ["Si", 0.5177, 0.023, 0.4305], ["Si", 0.7292, 0.2457, 0.4246], ["Si", 0.5162, 0.5317, 0.4423], ["Si", 0.727, 0.7367, 0.4381], ["Si", 0.1354, 0.3799, 0.3923], ["Si", 0.3695, 0.1273, 0.3914], ["Si", 0.1067, 0.878, 0.4013], ["Si", 0.3648, 0.6374, 0.4012], ["Si", 0.6128, 0.3941, 0.3916], ["Si", 0.8774, 0.1367, 0.3868], ["Si", 0.6251, 0.8733, 0.3917], ["Si", 0.8758, 0.6217, 0.3984], ["Si", 0.0084, 0.26, 0.3476], ["Si", 0.2423, 0.9932, 0.3525], ["Si", 0.9961, 0.7504, 0.3528], ["Si", 0.2577, 0.5082, 0.3511], ["Si", 0.4983, 0.253, 0.3493], ["Si", 0.7516, 0.9996, 0.3487], ["Si", 0.4933, 0.7489, 0.3514], ["Si", 0.7529, 0.5047, 0.3503], ["Si", 0.125, 0.125, 0.3063], ["Si", 0.375, 0.375, 0.3063], ["Si", 0.125, 0.625, 0.3063], ["Si", 0.375, 0.875, 0.3063], ["Si", 0.625, 0.125, 0.3063], ["Si", 0.875, 0.375, 0.3063], ["Si", 0.625, 0.625, 0.3063], ["Si", 0.875, 0.875, 0.3063], ["Si", 0.0, 0.0, 0.2625], ["Si", 0.25, 0.25, 0.2625], ["Si", 0.0, 0.5, 0.2625], ["Si", 0.25, 0.75, 0.2625], ["Si", 0.5, 0.0, 0.2625], ["Si", 0.75, 0.25, 0.2625], ["Si", 0.5, 0.5, 0.2625], ["Si", 0.75, 0.75, 0.2625], ["Si", 0.125, 0.375, 0.2188], ["Si", 0.375, 0.125, 0.2188], ["Si", 0.125, 0.875, 0.2188], ["Si", 0.375, 0.625, 0.2188], ["Si", 0.625, 0.375, 0.2188], ["Si", 0.875, 0.125, 0.2188], ["Si", 0.625, 0.875, 0.2188], ["Si", 0.875, 0.625, 0.2188], ["Si", 0.0, 0.25, 0.175], ["Si", 0.25, 0.0, 0.175], ["Si", 0.0, 0.75, 0.175], ["Si", 0.25, 0.5, 0.175], ["Si", 0.5, 0.25, 0.175], ["Si", 0.75, 0.0, 0.175], ["Si", 0.5, 0.75, 0.175], ["Si", 0.75, 0.5, 0.175], ["Si", 0.125, 0.125, 0.1313], ["Si", 0.375, 0.375, 0.1313], ["Si", 0.125, 0.625, 0.1313], ["Si", 0.375, 0.875, 0.1313], ["Si", 0.625, 0.125, 0.1313], ["Si", 0.875, 0.375, 0.1313], ["Si", 0.625, 0.625, 0.1313], ["Si", 0.875, 0.875, 0.1313], ["Si", 0.9983, 0.9985, 0.0862], ["Si", 0.26, 0.2419, 0.0888], ["Si", 0.9965, 0.4995, 0.0884], ["Si", 0.2524, 0.7528, 0.0865], ["Si", 0.5, 0.9953, 0.0864], ["Si", 0.75, 0.2515, 0.0846], ["Si", 0.5024, 0.4951, 0.0864], ["Si", 0.7568, 0.7454, 0.0865], ["Si", 0.1328, 0.3735, 0.0518], ["Si", 0.3739, 0.1153, 0.0404], ["Si", 0.1206, 0.8711, 0.0416], ["Si", 0.3831, 0.6272, 0.0444], ["Si", 0.6177, 0.3688, 0.038], ["Si", 0.8786, 0.1256, 0.0405], ["Si", 0.6277, 0.867, 0.0442], ["Si", 0.8763, 0.6172, 0.0401], ["Si", 0.0391, 0.2367, 0.0047], ["Si", 0.2241, 0.0126, 0.9969], ["Si", 0.0308, 0.715, 0.9972], ["Si", 0.2396, 0.5102, 0.0074], ["Si", 0.513, 0.2149, 0.9927], ["Si", 0.7278, 0.0122, 0.0015], ["Si", 0.5304, 0.7216, 0.9981], ["Si", 0.731, 0.5102, 0.9956], ["O", 0.8492, 0.7729, 0.6663], ["O", 0.1662, 0.7986, 0.6982], ["O", 0.188, 0.53, 0.6476], ["O", 0.2997, 0.4249, 0.9715], ["Ti", 0.7687, 0.5389, 0.8448], ["O", 0.1161, 0.7174, 0.5743], ["O", 0.3022, 0.1054, 0.7507], ["O", 0.3067, 0.5042, 0.5791], ["O", 0.0466, 0.2395, 0.5425], ["O", 0.6995, 0.4833, 0.7102], ["O", 0.3718, 0.5201, 0.8398], ["O", 0.9987, 0.7587, 0.7717], ["Ti", 0.2297, 0.6103, 0.8555], ["O", 0.4588, 0.9839, 0.8948], ["Ti", 0.3733, 0.2673, 0.7314], ["O", 0.8865, 0.3783, 0.6479], ["Er", 0.3894, 0.3651, 0.5342], ["Ti", 0.1934, 0.0826, 0.6208], ["O", 0.8254, 0.2865, 0.5555], ["Ti", 0.3749, 0.8632, 0.9168], ["O", 0.03, 0.4528, 0.5828], ["Ti", 0.235, 0.6819, 0.7331], ["O", 0.0626, 0.2197, 0.7203], ["O", 0.5144, 0.31, 0.8578], ["Ti", 0.009, 0.1371, 0.7621], ["O", 0.6249, 0.1149, 0.9883], ["O", 0.6677, 0.0572, 0.872], ["O", 0.4026, 0.9157, 0.694], ["O", 0.51, 0.0184, 0.4829], ["O", 0.462, 0.2277, 0.9434], ["O", 0.2857, 0.8363, 0.7652], ["O", 0.6703, 0.4078, 0.8027], ["O", 0.136, 0.1314, 0.4425], ["O", 0.5135, 0.5833, 0.7834], ["O", 0.2276, 0.8007, 0.4939], ["O", 0.5663, 0.869, 0.5496], ["O", 0.8597, 0.6566, 0.8761], ["Ti", 0.568, 0.9847, 0.8305], ["Ti", 0.1448, 0.8416, 0.8019], ["O", 0.1096, 0.5675, 0.7265], ["O", 0.7498, 0.2592, 0.4769], ["Ti", 0.744, 0.7323, 0.6273], ["O", 0.0968, 0.974, 0.759], ["O", 0.2935, 0.2007, 0.8753], ["Er", 0.9769, 0.8618, 0.7116], ["O", 0.6318, 0.6188, 0.9822], ["O", 0.1377, 0.6111, 0.9897], ["O", 0.2641, 0.9429, 0.9526], ["O", 0.1117, 0.6094, 0.4584], ["Ti", 0.4919, 0.665, 0.8361], ["Ti", 0.2561, 0.9582, 0.7206], ["O", 0.7988, 0.8037, 0.5767], ["O", 0.5787, 0.8146, 0.6344], ["O", 0.6504, 0.284, 0.6268], ["O", 0.831, 0.1848, 0.9252], ["O", 0.8736, 0.1401, 0.6161], ["Ti", 0.8902, 0.3351, 0.9213], ["Ti", 0.9952, 0.3227, 0.8311], ["Ti", 0.4577, 0.1779, 0.8849], ["Ti", 0.6238, 0.1423, 0.5003], ["Er", 0.2043, 0.3353, 0.9206], ["Ti", 0.5282, 0.5562, 0.7221], ["O", 0.991, 0.7627, 0.9499], ["O", 0.4721, 0.7854, 0.9557], ["O", 0.4937, 0.3856, 0.7438], ["Er", 0.0657, 0.3967, 0.6885], ["O", 0.1622, 0.015, 0.6716], ["O", 0.0617, 0.4696, 0.8171], ["O", 0.8341, 0.577, 0.7942], ["O", 0.9373, 0.0914, 0.4824], ["Ti", 0.4851, 0.9204, 0.5973], ["O", 0.1441, 0.9864, 0.5756], ["O", 0.8888, 0.2496, 0.7904], ["O", 0.5008, 0.4878, 0.661], ["O", 0.347, 0.8366, 0.5816], ["O", 0.0194, 0.3305, 0.9638], ["Ti", 0.2034, 0.8414, 0.5531], ["Ti", 0.0047, 0.5774, 0.775], ["Ti", 0.738, 0.1684, 0.5907], ["O", 0.3674, 0.0656, 0.6145], ["O", 0.9302, 0.4457, 0.7404], ["Ti", 0.1516, 0.5589, 0.5921], ["O", 0.5433, 0.822, 0.8244], ["Ti", 0.9641, 0.7735, 0.8918], ["O", 0.3686, 0.6114, 0.7112], ["O", 0.729, 0.5673, 0.6231], ["O", 0.1103, 0.2008, 0.8087], ["O", 0.9674, 0.3968, 0.4733], ["Ti", 0.9238, 0.2553, 0.5054], ["O", 0.6226, 0.1369, 0.4326], ["O", 0.6503, 0.0302, 0.7824], ["O", 0.6252, 0.633, 0.4506], ["O", 0.7637, 0.8113, 0.4819], ["O", 0.6626, 0.9831, 0.6946], ["O", 0.351, 0.7327, 0.8744], ["O", 0.1697, 0.5178, 0.8953], ["O", 0.8504, 0.3984, 0.8657], ["Ti", 0.3507, 0.4472, 0.6433], ["O", 0.5985, 0.7136, 0.7165], ["Ti", 0.4929, 0.1872, 0.6339], ["O", 0.4747, 0.4772, 0.4872], ["Ti", 0.5562, 0.8566, 0.6932], ["O", 0.906, 0.9288, 0.8789], ["O", 0.8819, 0.0333, 0.7357], ["Ti", 0.7238, 0.8811, 0.5338], ["O", 0.3466, 0.3002, 0.7924], ["O", 0.7701, 0.9488, 0.9563], ["O", 0.215, 0.9774, 0.8312], ["O", 0.2874, 0.286, 0.4829], ["O", 0.7299, 0.2507, 0.7241], ["Ti", 0.775, 0.3845, 0.757], ["Ti", 0.4793, 0.4049, 0.8079], ["O", 0.1375, 0.1341, 0.9833], ["Ti", 0.7279, 0.4252, 0.6544], ["O", 0.7323, 0.0554, 0.5361], ["Ti", 0.798, 0.0297, 0.906], ["O", 0.1046, 0.7608, 0.8589], ["O", 0.4434, 0.0943, 0.8251], ["O", 0.5451, 0.2331, 0.5359], ["O", 0.0333, 0.2801, 0.886], ["O", 0.1926, 0.6578, 0.7955], ["O", 0.5951, 0.0625, 0.6074], ["O", 0.2833, 0.3528, 0.6918], ["O", 0.6149, 0.595, 0.8636], ["O", 0.4725, 0.1855, 0.6901], ["Ti", 0.2708, 0.1275, 0.816], ["O", 0.3954, 0.3096, 0.6099], ["Ti", 0.9782, 0.2912, 0.5945], ["Ti", 0.724, 0.0863, 0.7346], ["O", 0.1142, 0.2361, 0.6258], ["O", 0.7916, 0.442, 0.9541]]}, "structure_after_r2scan": {"lattice_angstrom": [[10.88, 0.0, 0.0], [0.0, 10.88, 0.0], [0.0, 0.0, 31.08]], "sites_fractional": [["Si", 0.0125, 0.0527, 0.4371], ["Si", 0.2437, 0.2355, 0.4378], ["Si", 0.0218, 0.499, 0.4386], ["Si", 0.2044, 0.7269, 0.4476], ["Si", 0.522, 0.0206, 0.4309], ["Si", 0.731, 0.2449, 0.425], ["Si", 0.5197, 0.5314, 0.4432], ["Si", 0.73, 0.7336, 0.4382], ["Si", 0.1385, 0.3776, 0.393], ["Si", 0.3724, 0.1241, 0.3921], ["Si", 0.1086, 0.8755, 0.4019], ["Si", 0.367, 0.6348, 0.4019], ["Si", 0.6143, 0.3935, 0.3926], ["Si", 0.8799, 0.1367, 0.3867], ["Si", 0.6278, 0.8707, 0.3923], ["Si", 0.8766, 0.6196, 0.3983], ["Si", 0.0095, 0.2608, 0.3476], ["Si", 0.243, 0.993, 0.3524], ["Si", 0.9966, 0.7497, 0.3527], ["Si", 0.2581, 0.5073, 0.3511], ["Si", 0.4992, 0.2524, 0.3497], ["Si", 0.7516, 0.9998, 0.3488], ["Si", 0.4939, 0.7482, 0.3515], ["Si", 0.7525, 0.5038, 0.3501], ["Si", 0.125, 0.125, 0.3063], ["Si", 0.375, 0.375, 0.3063], ["Si", 0.125, 0.625, 0.3063], ["Si", 0.375, 0.875, 0.3063], ["Si", 0.625, 0.125, 0.3063], ["Si", 0.875, 0.375, 0.3063], ["Si", 0.625, 0.625, 0.3063], ["Si", 0.875, 0.875, 0.3063], ["Si", 0.0, 0.0, 0.2625], ["Si", 0.25, 0.25, 0.2625], ["Si", 0.0, 0.5, 0.2625], ["Si", 0.25, 0.75, 0.2625], ["Si", 0.5, 0.0, 0.2625], ["Si", 0.75, 0.25, 0.2625], ["Si", 0.5, 0.5, 0.2625], ["Si", 0.75, 0.75, 0.2625], ["Si", 0.125, 0.375, 0.2188], ["Si", 0.375, 0.125, 0.2188], ["Si", 0.125, 0.875, 0.2188], ["Si", 0.375, 0.625, 0.2188], ["Si", 0.625, 0.375, 0.2188], ["Si", 0.875, 0.125, 0.2188], ["Si", 0.625, 0.875, 0.2188], ["Si", 0.875, 0.625, 0.2188], ["Si", 0.0, 0.25, 0.175], ["Si", 0.25, 0.0, 0.175], ["Si", 0.0, 0.75, 0.175], ["Si", 0.25, 0.5, 0.175], ["Si", 0.5, 0.25, 0.175], ["Si", 0.75, 0.0, 0.175], ["Si", 0.5, 0.75, 0.175], ["Si", 0.75, 0.5, 0.175], ["Si", 0.125, 0.125, 0.1313], ["Si", 0.375, 0.375, 0.1313], ["Si", 0.125, 0.625, 0.1313], ["Si", 0.375, 0.875, 0.1313], ["Si", 0.625, 0.125, 0.1313], ["Si", 0.875, 0.375, 0.1313], ["Si", 0.625, 0.625, 0.1313], ["Si", 0.875, 0.875, 0.1313], ["Si", 0.999, 0.9982, 0.0869], ["Si", 0.2586, 0.2429, 0.0887], ["Si", 0.9964, 0.4995, 0.0886], ["Si", 0.2533, 0.7515, 0.0867], ["Si", 0.5, 0.9953, 0.0866], ["Si", 0.75, 0.2514, 0.0852], ["Si", 0.5022, 0.495, 0.0868], ["Si", 0.7566, 0.7451, 0.0865], ["Si", 0.1312, 0.3741, 0.0514], ["Si", 0.3734, 0.1154, 0.0406], ["Si", 0.1207, 0.8709, 0.0425], ["Si", 0.3813, 0.624, 0.0441], ["Si", 0.6181, 0.3689, 0.0387], ["Si", 0.8794, 0.1257, 0.0416], ["Si", 0.626, 0.866, 0.0442], ["Si", 0.8773, 0.6175, 0.0398], ["Si", 0.0384, 0.2352, 0.0052], ["Si", 0.2236, 0.0117, 0.998], ["Si", 0.0326, 0.716, 0.9981], ["Si", 0.2377, 0.508, 0.0065], ["Si", 0.5144, 0.2154, 0.9948], ["Si", 0.7281, 0.014, 0.0039], ["Si", 0.5292, 0.7186, 0.9991], ["Si", 0.7313, 0.5097, 0.9968], ["O", 0.8462, 0.775, 0.669], ["O", 0.1628, 0.801, 0.6983], ["O", 0.1855, 0.5144, 0.6482], ["O", 0.2946, 0.4186, 0.9708], ["Ti", 0.7681, 0.546, 0.8477], ["O", 0.1312, 0.7083, 0.5755], ["O", 0.3073, 0.0988, 0.7513], ["O", 0.3053, 0.4861, 0.5793], ["O", 0.0549, 0.2315, 0.5398], ["O", 0.7012, 0.4562, 0.7094], ["O", 0.3603, 0.5084, 0.8389], ["O", 0.0005, 0.7647, 0.7725], ["Ti", 0.2137, 0.591, 0.8563], ["O", 0.4432, 0.9598, 0.8919], ["Ti", 0.3746, 0.2549, 0.7312], ["O", 0.8994, 0.3773, 0.6521], ["Er", 0.3978, 0.3579, 0.5328], ["Ti", 0.2138, 0.0758, 0.6179], ["O", 0.8361, 0.2814, 0.5557], ["Ti", 0.3612, 0.8463, 0.9181], ["O", 0.0308, 0.4452, 0.5814], ["Ti", 0.2271, 0.6817, 0.7337], ["O", 0.0531, 0.2153, 0.7193], ["O", 0.5194, 0.3095, 0.8579], ["Ti", 0.0118, 0.1319, 0.7628], ["O", 0.6264, 0.1162, 0.9892], ["O", 0.6338, 0.0705, 0.883], ["O", 0.4041, 0.896, 0.6962], ["O", 0.5163, 0.0156, 0.484], ["O", 0.4657, 0.2273, 0.9441], ["O", 0.2811, 0.8303, 0.7664], ["O", 0.6775, 0.4126, 0.8026], ["O", 0.1377, 0.131, 0.4453], ["O", 0.5057, 0.5726, 0.7839], ["O", 0.2367, 0.7929, 0.494], ["O", 0.5852, 0.8627, 0.5492], ["O", 0.8459, 0.6576, 0.8847], ["Ti", 0.5551, 0.969, 0.8376], ["Ti", 0.1425, 0.8387, 0.8032], ["O", 0.0943, 0.5732, 0.7261], ["O", 0.7525, 0.2595, 0.4777], ["Ti", 0.7534, 0.7324, 0.6266], ["O", 0.1013, 0.9739, 0.758], ["O", 0.3019, 0.1922, 0.8761], ["Er", 0.9764, 0.8596, 0.7131], ["O", 0.6322, 0.6177, 0.9828], ["O", 0.1387, 0.6122, 0.9884], ["O", 0.2593, 0.9379, 0.9538], ["O", 0.1128, 0.608, 0.4591], ["Ti", 0.4774, 0.6559, 0.8364], ["Ti", 0.2589, 0.9549, 0.7204], ["O", 0.8176, 0.8025, 0.5772], ["O", 0.5912, 0.8118, 0.6356], ["O", 0.6627, 0.2799, 0.6274], ["O", 0.829, 0.1875, 0.924], ["O", 0.8897, 0.1371, 0.6164], ["Ti", 0.8901, 0.3387, 0.9212], ["Ti", 0.9999, 0.322, 0.831], ["Ti", 0.4747, 0.1778, 0.8867], ["Ti", 0.6301, 0.1375, 0.5011], ["Er", 0.2044, 0.3162, 0.9233], ["Ti", 0.519, 0.5427, 0.722], ["O", 0.9936, 0.7702, 0.9509], ["O", 0.4671, 0.7763, 0.9558], ["O", 0.494, 0.3753, 0.7448], ["Er", 0.0641, 0.3966, 0.6931], ["O", 0.1849, 0.0187, 0.6704], ["O", 0.0711, 0.4747, 0.8213], ["O", 0.843, 0.5995, 0.8009], ["O", 0.9363, 0.089, 0.4811], ["Ti", 0.501, 0.9128, 0.5962], ["O", 0.1611, 0.9754, 0.5747], ["O", 0.8905, 0.2353, 0.7939], ["O", 0.485, 0.4821, 0.662], ["O", 0.3655, 0.8243, 0.5812], ["O", 0.0189, 0.3254, 0.9629], ["Ti", 0.2203, 0.8292, 0.5528], ["Ti", 0.0044, 0.5803, 0.7787], ["Ti", 0.7527, 0.1636, 0.591], ["O", 0.3877, 0.0542, 0.6122], ["O", 0.9306, 0.4362, 0.7496], ["Ti", 0.1541, 0.5474, 0.5921], ["O", 0.5201, 0.8123, 0.8222], ["Ti", 0.9536, 0.7777, 0.8939], ["O", 0.3628, 0.6085, 0.7153], ["O", 0.7349, 0.5673, 0.6242], ["O", 0.1164, 0.2032, 0.8076], ["O", 0.9702, 0.3964, 0.4736], ["Ti", 0.9267, 0.2523, 0.5027], ["O", 0.6273, 0.1342, 0.4342], ["O", 0.6837, 0.0042, 0.8017], ["O", 0.6271, 0.634, 0.4537], ["O", 0.7759, 0.809, 0.4815], ["O", 0.6523, 0.961, 0.711], ["O", 0.3359, 0.7163, 0.8755], ["O", 0.1694, 0.499, 0.8983], ["O", 0.8549, 0.4038, 0.8654], ["Ti", 0.344, 0.4266, 0.6423], ["O", 0.6015, 0.69, 0.7153], ["Ti", 0.5077, 0.1799, 0.6333], ["O", 0.4784, 0.4743, 0.4882], ["Ti", 0.5567, 0.8368, 0.695], ["O", 0.8858, 0.9291, 0.8794], ["O", 0.8845, 0.024, 0.739], ["Ti", 0.7423, 0.8782, 0.5335], ["O", 0.3468, 0.2922, 0.793], ["O", 0.773, 0.9538, 0.958], ["O", 0.2099, 0.9761, 0.8321], ["O", 0.2956, 0.2798, 0.4834], ["O", 0.7085, 0.2213, 0.7368], ["Ti", 0.7716, 0.3644, 0.7592], ["Ti", 0.4744, 0.4001, 0.8079], ["O", 0.1398, 0.1355, 0.983], ["Ti", 0.7415, 0.4215, 0.6536], ["O", 0.7432, 0.0528, 0.5368], ["Ti", 0.7836, 0.0344, 0.9075], ["O", 0.0898, 0.7515, 0.8594], ["O", 0.4496, 0.0881, 0.8236], ["O", 0.5524, 0.2283, 0.5376], ["O", 0.0352, 0.2767, 0.8848], ["O", 0.1848, 0.6541, 0.7951], ["O", 0.6144, 0.0547, 0.6096], ["O", 0.2775, 0.3408, 0.694], ["O", 0.6065, 0.5921, 0.8627], ["O", 0.4743, 0.1784, 0.6889], ["Ti", 0.2748, 0.126, 0.8193], ["O", 0.4023, 0.2948, 0.6092], ["Ti", 0.9949, 0.2792, 0.5911], ["Ti", 0.7254, 0.0617, 0.7495], ["O", 0.1353, 0.2268, 0.6212], ["O", 0.791, 0.441, 0.9545]]}, "definitions": "The barrier for holes is the channel's valence edge less the insulator's, and that for electrons is the insulator's conduction edge less the channel's. By our own rule, the glass's valence edge passes over one filled level for every 20 anions, which in oxides usually puts it 0.2 to 0.7 eV under the highest, and with nitrogen can put it further. Its conduction edge passes over up to as many empty levels that are spread over fewer than ten atoms.", "run_times": ["r²SCAN and HSE06 on the channel's crystal in our DFT code (8 atoms): 26 s on 16 vCPUs (Intel Xeon).", "melt, quench and vibrations of the glass with PET-MAD, 6 runs (106 atoms): 1,819 to 2,659 s each on 4 vCPUs (AMD EPYC).", "r²SCAN relaxation of the glass in our DFT code, 6 runs (106 atoms): 191 to 647 s each on 16 vCPUs (AMD EPYC, Intel Xeon).", "levels of the glass in our DFT code, once with HSE06 and twice with dielectric-dependent PBE0, 6 runs (106 atoms): 309 to 798 s each on 16 vCPUs (AMD EPYC, Intel Xeon).", "melt and quench of the insulator on the channel with PET-MAD, 10 runs (219 atoms): 946 to 1,199 s each on 16 vCPUs (AMD EPYC).", "r²SCAN relaxation of the stack in our DFT code, 10 runs (219 atoms): 177 to 319 s each on 16 vCPUs (AMD EPYC, Intel Xeon)."]}